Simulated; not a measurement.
{"formula": "Sc2Se3", "space_group": "C2/m", "property": "point defect", "of": {"defect": "Al on Sc's site", "site": ["Sc", "2a", 0, 0, 0]}, "method": {"name": "HSE06 supercell at one k-point, with the atoms held where r²SCAN left them after a search in PBEsol, and corrected for its size", "program": "VASP 6.6.1, with our DFT code for the band gap and the permittivities, and pydefect 0.10.1 for the correction"}, "notes": ["VASP then ran HSE06 on one of the defect's structures and on the perfect cell, with the atoms held. Those are the states that were stable in r²SCAN or might become so, and the hybrid hasn't tested any other charge. The valence-band top is the perfect cell's highest level, moved by r²SCAN's step from its k-point to the true top, and the gap of 1.4 eV is HSE06's by our DFT code.", "An electron that might trap itself beside it wasn't sought. Only the nearest neighbours are listed, so longer bonds may be left out."], "caution": "Some of these results are doubtful; see the notes after them.", "values": {"host_band_gap_eV": 1.4, "stable_charges": [0], "transition_levels": []}, "structure": {"cell": {"a": 6.67, "b": 11.542, "c": 6.666, "beta": 109.55}, "sites": [["Sc", "2a", 0, 0, 0], ["Sc", "2d", 0, 0.5, 0.5], ["Sc", "4g", 0, 0.3339, 0], ["Se", "4i", 0.2565, 0, 0.7514], ["Se", "8j", 0.2487, 0.3362, 0.7553]], "relaxed_in": "r²SCAN", "starting_structure": "a calculated one from the Alexandria database"}, "ground_state": {"method": "r²SCAN", "program": "our DFT code", "energy_above_hull_meV_per_atom": 0, "magnetic_order": "none"}, "notes_on_the_results": {"notes": ["Charges from +2 to −2 were calculated, in a supercell of 50 atoms whose images lie 10.9 Å apart. There, at one mean-value k-point, away from Γ, VASP relaxed 17 defect structures with PBEsol, and then, with r²SCAN, the best at each charge that the defect held. A relaxation stops, often at its first step in the second functional, once it is predicted to gain under 4 meV more in the first or 8 meV in the second, and that gain is counted. One that runs out of steps may have up to 50 meV left. The size correction (after Kumagai and Oba) uses a static permittivity of 22 to 24 by axis. Of three sites it is on the one that is lowest at a charge of 0, by 0.02 and 0.40 eV in PBEsol. Its other charges were started only there, and on another site its levels may differ.", "The defect is neutral at every Fermi level, with no level found in the gap. No positive state was found to be stable in the gap. No negative state was found to be stable in the gap.", "Counting from the valence-band top, the study from r²SCAN's energies, in the same gap, has no level in the gap.", "At a charge of 0, it has 6 Se at 2.53 to 2.77 Å, where Sc had 6 Se at 2.69 to 2.75 Å.", "Another form of this crystal is 2 meV per atom lower, so this one may be unstable to a distortion that this supercell can't hold.", "The remaining notes are on the crystal's structure and ground state.", "At its size, the gap in r²SCAN is typically 20 to 40% too narrow, by our tests, and can be under half the real one."], "on_the_method": {"known_error": "This sort of defect wasn't checked systematically, but donors' levels deeper than 0.1 eV were 0.3 eV from measured ones on average, and anion vacancies' 0.5 eV."}}, "run_times": {"this_property": ["Our DFT code, r²SCAN single point (10 atoms, 36 k-points): 6 s on 4 vCPUs (AMD EPYC).", "Our DFT code, HSE06 single point (10 atoms, 4×4×4 k-mesh): 45 s on 16 vCPUs (AMD EPYC).", "Our DFT code, r²SCAN single point with band energies (10 atoms, 84 k-points, bands at 4 k-points): 13 s on 4 vCPUs (AMD EPYC).", "Our DFT code, r²SCAN DFPT Γ-point phonons, permittivity and Born charges with their ground state (10 atoms, 4×4×4 k-mesh, 6×6×6 k-mesh for the density and further k-points of its own for the field's response): 92 s on 16 vCPUs (AMD EPYC).", "pydefect, finite-size charge corrections, 12 runs: 3 s each on 4 vCPUs (AMD EPYC), summing to 36 s.", "Its runs, timed or not, include those on the perfect crystal, and the semilocal search for the defect's structures."]}}